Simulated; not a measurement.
{"formula": "Ag2Cr3NbS8", "space_group": "P2/m", "property": "effective masses", "method": {"name": "r²SCAN without spin–orbit coupling or phonons, as the bare bands' conductivity masses, averaged over each edge's carriers at 300 K", "program": "The DFT code and BoltzTraP2 26.3.1", "known_error": "We have no test on magnets, whose masses depend strongly on the functional."}, "notes": ["A carrier's mass is the harmonic mean over directions.", "The distance to the next band is the least at one k-point, among the states within 0.1 eV of the edge.", "The moments are held in their order, which a real crystal may have lost at 300 K. Another order, even of nearly the same energy, can halve or double a heavy mass.", "The remaining notes are on the crystal's structure and ground state.", "r²SCAN can choose the wrong magnetic order, or give one to a crystal that really has none."], "caution": "Some of these results are doubtful; see the notes after them.", "structure": {"cell": {"a": 6.003, "b": 6.951, "c": 6.559, "beta": 96.86}, "sites": [["Ag", "1a", 0, 0, 0], ["Ag", "1b", 0, 0.5, 0], ["Cr", "1c", 0, 0, 0.5], ["Cr", "2l", 0.5, 0.2507, 0.5], ["Nb", "1f", 0, 0.5, 0.5], ["S", "2m", 0.3091, 0, 0.3019], ["S", "2n", 0.3152, 0.5, 0.2878], ["S", "4o", 0.1974, 0.2456, 0.7144]], "relaxed_in": "r²SCAN", "starting_structure": "a calculated one from the Materials Project"}, "values": {"electron_mass_mₑ": 0.99, "electron_masses_by_direction_mₑ": {"along b": 0.35, "at 5° from c": 7.7, "at 5° from the normal to the bc plane": 18}, "electron_density_of_states_mass_mₑ": 4.0, "effective_density_of_conduction_states_at_300_K_per_cm3": 2e+20, "distance_to_the_next_conduction_band_of_its_spin_eV": 0.0, "hole_mass_mₑ": 0.44, "hole_masses_by_direction_mₑ": {"at 7° from a": 0.24, "at 7° from the normal to the ab plane": 0.73, "along b": 0.85}, "hole_density_of_states_mass_mₑ": 0.5, "effective_density_of_valence_states_at_300_K_per_cm3": 8.8e+18, "distance_to_the_next_valence_band_of_its_spin_eV": 0.25}, "ground_state": {"method": "r²SCAN", "program": "dft", "energy_above_hull_meV_per_atom": 38, "magnetic_order": "antiferromagnetic"}, "notes_on_the_results": {"notes": ["The gap of these bands, 0.46 eV, is well under HSE06's, 0.86, but HSE06 can overstate the gaps of such compounds, so either may be the nearer.", "The real crystal may be a metal, without these band edges.", "The magnetic cell is twice as large as the crystal's primitive cell. That folds the bands, so the next band can be the same one, brought from another wavevector.", "The remaining notes are on the crystal's structure and ground state.", "Another structure of this formula, one from the Materials Project in space group C2, lies 27 meV per atom below the crystal.", "Without a U, the gap in r²SCAN of a compound with moments on an open d shell can be several times too narrow."]}, "run_times": {"this_property": ["r²SCAN single point with band energies, 8 runs (28 atoms, 80 k-points, spin-polarised): from 35 s (bands at 39 k-points) to 4.7 min (bands at 160 k-points) on 16 vCPUs, summing to 19 min.", "BoltzTraP2, band interpolation and Boltzmann transport (28 atoms, 14 bands, 785 irreducible k-points): 28 s on 4 vCPUs (AMD EPYC).", "Together these used 5.2 vCPU-hours."]}}